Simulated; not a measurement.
{"subject": "Segregation of Cu in place of Al to the coincidence interface of RuAl(110) with Si-terminated 3C-SiC(111)", "series": ["Guests in place of Al at the coincidence interface of RuAl(110) with Si-terminated 3C-SiC(111), in which the guest changes", "Cu in place of Al at the interfaces of RuAl (CsCl type), in which the other material or the faces that meet changes"], "method": "Plane-wave PAW r²SCAN, at a cutoff of 450 eV, with no spin–orbit coupling, zero-point energy or entropy. The periodic cell has 316 sites and one guest for every 1.64 nm² of the interface, 12.3 Å from its images. Its size is fixed, and its second interface, whose atoms are held, is 12.6 Å away across the RuAl. The learned potential PET-MAD proposed forms at the interface from 101 starts. r²SCAN relaxed 7 of those forms, mostly the likeliest to be lowest. The perfect crystal, in a cell of 128 sites, was searched likewise. Throughout, the perfect crystal included, the guest replaces one Al atom. It may prefer another sort of site, which isn't compared here. A guest beside a vacancy wasn't tried, and a large one may lie lower there. Nor was it tried on the sites of the SiC or inside that, where it may lie lower. Relaxations ran to 0.015 eV/Å, looser than the program's default, on 3 k-points with a Gaussian smearing of 0.25 eV. Each energy is a single point on 15 k-points, at a smearing of 0.15 eV, with a search for lower electronic states, extrapolated to no smearing. In those the program solves a few k-points and interpolates to the rest, which isn't its default, and the search's trials take a coarser mesh. The other cells' meshes are about as dense. The other methods are such single points on r²SCAN's lowest structures, scaled to their own volume of RuAl: PBEsol (390 eV, lengths × 0.9975) and RPBE (390 eV, lengths × 1.0131). Neighbours are an element's atoms up to 1.25 times as far as its nearest. A segregation energy is a form's energy less that of the guest's lowest form in the perfect crystal, so a negative one means that the interface binds it. Whether the guest would dissolve or precipitate isn't tested.", "known_errors": "In our tests on 6 cases at interfaces, twice the area moved the lowest segregation energy by 0.04 eV on average (8% of the mean size, and at most 0.11 eV), and the change in the work of separation by 0.07 eV on average (8% of the mean size, and at most 0.18 eV). Harder searches on other potentials found a form over 0.05 eV lower, in the bulk or at the interface, in none of 20 random cases, and on the faces in 4 of 20. None of those tests had a compound wire or SiO2. ", "lab_check": "Too few measurements could be compared to pass or fail our segregation energies at interfaces. Against the only one, a loosely measured enthalpy at Al's interface with Al₂O₃, r²SCAN bound the guest too weakly, by 57% of the measured size.", "clean_interface": {"method": "r²SCAN", "surface_cells_of_wire_and_partner": [13, 20], "angle_between_their_shortest_lattice_vectors_deg": 16.1, "wire_strain_percent": 0, "partner_principal_strains_percent": [0.8, -1.3], "wire_thickness_A": 12.6, "partner_thickness_A": 10.4, "wire_atoms_in_a_full_layer": 26, "wire_atoms_added_at_the_interface": 0, "wires_outer_layers": [{"atoms": 26, "spacing_from_the_partners_first_layer_A": 2.27}], "pairs_across_the_interface": {"Al-C": {"shortest_A": 3.01}, "Al-Si": {"shortest_A": 2.57, "within_2.78_A": {"pairs_per_nm2": 5.5, "mean_A": 2.66}}, "Ru-C": {"shortest_A": 2.39, "within_2.66_A": {"pairs_per_nm2": 2.4, "mean_A": 2.45}}, "Ru-Si": {"shortest_A": 2.36, "within_3.08_A": {"pairs_per_nm2": 14.7, "mean_A": 2.55}}}, "work_of_separation_J_m2": 3.78, "work_of_parting_one_layer_within_the_wire_J_m2": 4.19, "found_by": "learned potentials' searches over translations and the number of the wire's formula units, with the lowest forms relaxed in r²SCAN. The orientation and termination were chosen, and the interface was kept sharp."}, "doubts": ["Some of these results are doubtful; see the notes after them."], "in_the_perfect_crystal": [{"form": "in place of Al", "r²SCAN": {"site_without_the_guest": {"neighbours": "8 Ru at a mean 2.58 Å and 6 Al at a mean 2.98 Å", "Voronoi_volume_A3": 13.3}, "guest_to_neighbours_A": {"Ru": [2.56, 2.56, 2.56, 2.56, 2.56, 2.56, 2.56, 2.56], "Al": [2.99, 2.99, 2.99, 2.99, 2.99, 2.99]}, "guest_Voronoi_volume_A3": 13.0, "largest_move_of_the_host_A": 0.02, "guest_Bader_charge_e": 0.07, "guest_Hirshfeld_moment_muB": 0.0}, "PBEsol": {"guest_Hirshfeld_moment_muB": 0.0}, "RPBE": {"guest_Hirshfeld_moment_muB": 0.0}}], "at_the_interface": [{"form": "in place of Al, 1.4 Å from the plane", "such_places_per_nm2": 0.61, "r²SCAN": {"site_without_the_guest": {"neighbours": "6 Ru at a mean 2.52 Å, 1 Si at a mean 2.57 Å and 4 Al at a mean 2.92 Å", "Voronoi_volume_A3": 13.6}, "guest_to_neighbours_A": {"Si": [2.3], "Ru": [2.5, 2.52, 2.55, 2.55, 2.59, 2.59], "Al": [2.88, 2.93, 3.05, 3.07]}, "guest_Voronoi_volume_A3": 13.5, "largest_move_of_the_host_A": 0.06, "guest_Bader_charge_e": -0.22, "guest_Hirshfeld_moment_muB": 0.0, "segregation_energy_eV": -0.91}, "PBEsol": {"guest_Hirshfeld_moment_muB": 0.0}, "RPBE": {"guest_Hirshfeld_moment_muB": 0.0}}, {"form": "in place of Al, 1.3 Å from the plane", "such_places_per_nm2": 0.61, "r²SCAN": {"site_without_the_guest": {"neighbours": "6 Ru at a mean 2.56 Å, 1 Si at a mean 2.61 Å and 4 Al at a mean 2.96 Å", "Voronoi_volume_A3": 14.0}, "guest_to_neighbours_A": {"Si": [2.33], "Ru": [2.52, 2.54, 2.56, 2.6, 2.63, 2.75], "Al": [2.86, 2.93, 2.99, 3.16]}, "guest_Voronoi_volume_A3": 14.0, "largest_move_of_the_host_A": 0.19, "guest_Bader_charge_e": -0.13, "guest_Hirshfeld_moment_muB": 0.0, "segregation_energy_eV": -0.58}}, {"form": "in place of Al, 1.3 Å from the plane", "such_places_per_nm2": 0.61, "r²SCAN": {"site_without_the_guest": {"neighbours": "6 Ru at a mean 2.59 Å, 2 Si at a mean 2.94 Å, 4 Al at a mean 2.93 Å and 3 C at a mean 3.64 Å", "Voronoi_volume_A3": 14.4}, "guest_to_neighbours_A": {"Si": [2.35], "Ru": [2.56, 2.59, 2.61, 2.62, 2.62, 2.63], "Al": [2.89, 2.92, 3.06, 3.08], "C": [3.09, 3.59, 3.64]}, "guest_Voronoi_volume_A3": 14.2, "largest_move_of_the_host_A": 0.12, "guest_Bader_charge_e": -0.09, "guest_Hirshfeld_moment_muB": 0.0, "segregation_energy_eV": -0.57}}, {"form": "in place of Al, 1.3 Å from the plane", "such_places_per_nm2": 0.61, "r²SCAN": {"site_without_the_guest": {"neighbours": "6 Ru at a mean 2.56 Å, 1 Si at a mean 2.63 Å, 4 Al at a mean 2.90 Å and 3 C at a mean 3.65 Å", "Voronoi_volume_A3": 14.1}, "guest_to_neighbours_A": {"Si": [2.34], "Ru": [2.57, 2.59, 2.59, 2.59, 2.61, 2.62], "Al": [2.84, 2.84, 2.91, 3.16], "C": [3.15, 3.54, 3.67]}, "guest_Voronoi_volume_A3": 13.9, "largest_move_of_the_host_A": 0.15, "guest_Bader_charge_e": -0.12, "guest_Hirshfeld_moment_muB": 0.0, "segregation_energy_eV": -0.54}}, {"form": "in place of Al, 1.3 Å from the plane", "such_places_per_nm2": 0.61, "r²SCAN": {"site_without_the_guest": {"neighbours": "6 Ru at a mean 2.60 Å, 2 Si at a mean 2.84 Å, 4 Al at a mean 2.94 Å and 3 C at a mean 3.55 Å", "Voronoi_volume_A3": 14.4}, "guest_to_neighbours_A": {"Ru": [2.53, 2.58, 2.65, 2.66, 2.69, 2.81], "Si": [2.54, 2.83], "Al": [2.81, 2.86, 2.89, 3.22], "C": [3.11, 3.52, 3.65]}, "guest_Voronoi_volume_A3": 14.5, "largest_move_of_the_host_A": 0.11, "guest_Bader_charge_e": -0.04, "guest_Hirshfeld_moment_muB": 0.0, "segregation_energy_eV": -0.48}}, {"form": "in place of Al, 1.3 Å from the plane (the roomiest site)", "such_places_per_nm2": 0.61, "r²SCAN": {"site_without_the_guest": {"neighbours": "6 Ru at a mean 2.61 Å, 2 Si at a mean 2.88 Å, 4 Al at a mean 2.89 Å and 3 C at a mean 3.65 Å", "Voronoi_volume_A3": 14.5}, "guest_to_neighbours_A": {"Si": [2.39], "Ru": [2.58, 2.6, 2.61, 2.64, 2.7, 2.8], "Al": [2.78, 2.94, 2.97, 3.01], "C": [3.11, 3.49]}, "guest_Voronoi_volume_A3": 14.4, "largest_move_of_the_host_A": 0.09, "guest_Bader_charge_e": -0.05, "guest_Hirshfeld_moment_muB": 0.0, "segregation_energy_eV": -0.46}}, {"form": "in place of Al, 3.4 Å from the plane (the tightest site)", "such_places_per_nm2": 0.61, "r²SCAN": {"site_without_the_guest": {"neighbours": "8 Ru at a mean 2.57 Å and 6 Al at a mean 2.97 Å", "Voronoi_volume_A3": 13.1}, "guest_to_neighbours_A": {"Ru": [2.52, 2.53, 2.54, 2.55, 2.57, 2.58, 2.58, 2.59], "Al": [2.94, 2.94, 2.96, 2.97, 2.98, 3.03]}, "guest_Voronoi_volume_A3": 12.9, "largest_move_of_the_host_A": 0.05, "guest_Bader_charge_e": 0.06, "guest_Hirshfeld_moment_muB": 0.0, "segregation_energy_eV": -0.08}}], "lowest_form": {"segregation_energy_eV": {"r²SCAN": -0.91, "PBEsol": -0.85, "RPBE": -0.8}, "agreement": "The methods agree on the sign. In r²SCAN, PBEsol and RPBE the interface binds the guest. They span 0.11 eV, or 12% of the largest."}, "cohesion": {"method": "The cell is parted between its two materials by 13 Å of vacuum, with a dipole correction, and relaxed. The change in the work of separation is the guest's energy on the faces less that in its lowest form at the interface (Rice and Wang's measure), so a positive one strengthens it and a negative one embrittles it. This is ideal brittle parting, with no plasticity, and it matters only as far as the guest gathers there. r²SCAN relaxed 3 of the potential's forms on the faces. The two materials stay joined at the cell's second interface.", "lab_check": "This sort missed its lab check, of the sign of a guest's effect on adhesion. With the guest in the lowest form that counted on either face, r²SCAN (in some cases r²SCAN+rVV10) had the right sign in 12 of 13 cases where it lowers a measured adhesion, and in 6 of 11 where it raises one (3 of 11 before we found values on oxides' faces unsound, and stopped counting them). With the guest kept on the wire's face those were 9 of 13 and 9 of 11. Most of the measurements are loose, and a bare face can be far more reactive than a real one.", "doubts": ["Some of these results are doubtful; see the notes after them."], "with_the_guest_on_the_face_of_the_wire": {"form": "in place of Al, in the outermost plane of the face of RuAl", "r²SCAN": {"site_without_the_guest": {"neighbours": "6 Ru at a mean 2.58 Å and 4 Al at a mean 2.97 Å"}, "guest_to_neighbours_A": {"Ru": [2.56, 2.56, 2.57, 2.57, 2.57, 2.58], "Al": [2.95, 2.98, 3.07, 3.07]}, "largest_move_of_the_host_A": 0.08, "guest_Bader_charge_e": -0.01, "guest_Hirshfeld_moment_muB": 0.11, "change_in_work_function_eV": -0.01, "segregation_energy_eV": -0.28}, "PBEsol": {"guest_Hirshfeld_moment_muB": 0.0}, "RPBE": {"guest_Hirshfeld_moment_muB": 0.0}, "change_in_work_of_separation_eV_per_guest": {"r²SCAN": 0.62, "PBEsol": 0.69, "RPBE": 0.54}, "at_this_coverage": {"r²SCAN": {"J_m2": 0.06, "percent_of_the_clean_work": 1.6}}, "agreement": "The methods agree on the sign. In r²SCAN, PBEsol and RPBE it raises the work of separation of the interface. They span 0.15 eV, or 22% of the largest."}, "with_the_guest_on_the_face_of_the_other_material": {"form": "1.7 Å beyond the outermost plane of the face of SiC, with one Al site left empty on the other face", "r²SCAN": {"site_without_the_guest": {"neighbours": "6 Ru at a mean 2.58 Å and 4 Al at a mean 2.97 Å"}, "guest_to_neighbours_A": {"Si": [2.37, 2.39, 2.4], "C": [2.52]}, "largest_move_of_the_host_A": 0.22, "guest_Bader_charge_e": -0.13, "guest_Hirshfeld_moment_muB": 0.54, "change_in_work_function_eV": 0.01, "segregation_energy_eV": 1.15}, "PBEsol": {"guest_Hirshfeld_moment_muB": 0.46}, "RPBE": {"guest_Hirshfeld_moment_muB": 0.48}, "change_in_work_of_separation_eV_per_guest": {"r²SCAN": 2.05, "PBEsol": 2.11, "RPBE": 1.68}, "at_this_coverage": {"r²SCAN": {"J_m2": 0.2, "percent_of_the_clean_work": 5.3}}, "agreement": "The methods agree on the sign. In r²SCAN, PBEsol and RPBE it raises the work of this parting, which isn't the easiest. They span 0.43 eV, or 20% of the largest."}, "notes_on_the_results": {"doubts": ["In r²SCAN, PBEsol and RPBE, on the faces, the cell without the guest is magnetic, and the guest can change its moments."]}}, "structure": {"about": "The lowest form at the interface, relaxed in r²SCAN, in Å, from the guest outwards. The interface is normal to z.", "cell": [[-8.948, 8.436, 0.0], [-5.965, -12.655, 0.0], [-0.541, -0.177, 22.971]], "atoms": "Cu 0.00 0.00 0.00; Si -0.15 -0.04 2.30; Ru -1.26 -2.15 -0.03; Ru 1.32 2.14 0.03; Ru 1.40 -2.13 0.00; Ru -1.40 2.13 0.00; Ru -1.45 0.04 -2.14; Ru 1.48 0.00 -2.12; Al -2.88 0.04 -0.11; Al 2.93 -0.07 -0.12; Al 0.05 2.13 -2.18; Al 0.00 -2.11 -2.23; C 1.09 1.24 2.95; C 0.38 -1.70 2.99; C -1.90 0.36 2.90; Si 2.11 -2.10 2.26; Si 0.66 2.94 2.25; Si 2.82 0.86 2.33; Si -0.91 -2.89 2.28; Si -2.33 2.06 2.21; Si -3.18 -0.96 2.29; Al -2.92 -2.08 -2.09; Al 2.97 2.10 -2.05; Al -2.96 2.16 -2.04; Al 2.99 -2.11 -2.08; Al 0.04 0.02 -4.25; Al 0.09 4.37 -0.13; Al -0.01 -4.38 -0.05; C 3.33 -0.84 2.95; C -1.11 3.38 2.87; C -2.62 -2.56 3.05; Ru -4.33 -2.13 0.20; Ru 4.31 2.14 0.51; Ru -4.41 0.05 -2.09; Ru 4.49 0.05 -2.06; Ru -1.48 2.14 -4.22; Ru -1.48 -2.09 -4.25; Ru 1.54 -2.11 -4.22; Ru -1.43 -4.23 -2.17; Ru 1.54 2.13 -4.22; Ru 1.51 -4.25 -2.08; Ru -1.44 4.25 -2.15; Ru -4.38 2.33 0.46; Ru 4.52 -2.11 0.04; Ru 1.51 4.24 -2.18; Al -2.84 -4.17 -0.13; Al 2.94 -4.17 -0.06; Al 2.88 4.22 -0.14; Si 1.11 1.23 4.85; Al 3.01 0.01 -4.19; Al -2.95 0.02 -4.24; Al -2.83 4.32 -0.13; Si 0.38 -1.70 4.86; Si -1.87 0.38 4.81; C 4.13 2.09 2.88; C 1.88 4.20 2.96; C 2.62 -3.79 2.95; C -0.40 -4.60 2.96; C -4.08 2.50 2.84; Si 5.04 -1.33 2.26; Si 1.32 -5.00 2.38; C -0.63 1.65 5.44; C -4.88 -0.46 2.97; C 1.63 -0.45 5.50; Si 3.62 3.81 2.35; C -1.36 -1.29 5.48; Al -5.80 -0.01 -0.10; Si -1.59 5.14 2.29; Si -3.90 -3.74 2.33; Si 3.34 -0.86 4.84; Si -1.11 3.35 4.79; Al 5.97 0.01 -0.04; Si -5.37 1.22 2.34; Al 0.04 -4.21 -4.25; Al 0.03 4.24 -4.27; Si -2.61 -2.56 4.89; Ru -4.44 -4.16 -2.13; C 2.38 2.49 5.45; Ru -4.45 -2.07 -4.18; Ru -4.45 2.12 -4.18; Si 4.35 -4.20 2.30; Ru 4.51 -2.09 -4.16; Si 1.36 5.90 2.30; Ru 4.47 4.19 -2.13; Ru -1.44 0.02 -6.32; Ru 4.50 2.13 -4.18; Si -1.63 -5.87 2.25; Ru 4.50 -4.22 -2.07; C 0.88 -3.40 5.49; Ru 1.54 0.01 -6.33; Si 5.90 1.61 2.28; Ru -1.56 -6.35 -0.07; Ru -1.41 6.40 0.13; C -3.61 0.80 5.44; Al -5.92 -2.06 -2.01; Ru 1.58 6.39 -0.03; Si -5.96 -1.81 2.21; Al 0.04 -2.09 -6.32; Al -2.95 -4.20 -4.25; Al 0.03 2.13 -6.31; Al 5.98 2.14 -2.03; Si 1.87 4.19 4.84; Si 4.12 2.07 4.83; Al 3.02 -4.21 -4.21; Al -2.97 4.25 -4.21; Si 2.61 -3.81 4.85; Al 0.04 -6.36 -2.09; Si -0.39 -4.63 4.84; Al 0.02 6.40 -2.09; Ru 1.55 -6.53 0.53; Al 3.01 4.25 -4.27; Si -4.10 2.49 4.80; Si -4.86 -0.46 4.84; C 6.31 -0.08 2.95; C -0.33 6.27 3.08; C -3.35 -5.46 2.94; C -3.35 5.45 2.98; C 0.14 4.58 5.49; C 4.61 0.38 5.46; C 3.86 -2.56 5.47; C -2.86 3.74 5.43; C -5.64 -3.47 2.98; C -2.11 -4.25 5.50; Al 3.03 -6.31 -1.98; Al -5.94 0.02 -4.20; Al 3.04 -2.10 -6.29; Al -2.92 6.37 -2.04; Al -2.97 2.12 -6.33; Al 3.01 2.14 -6.31; Al 5.99 0.03 -4.20; Al -2.97 -2.08 -6.35; C -4.36 -2.15 5.47; Al 3.00 6.35 -2.20; Si -0.62 1.65 7.34; C 1.85 -6.74 2.89; Si 1.63 -0.45 7.38; Si -1.36 -1.29 7.36; Ru 1.54 -6.31 -4.17; Ru 4.48 0.02 -6.30; Ru -4.46 0.02 -6.32; Ru -1.45 -6.32 -4.23; Ru -1.47 4.24 -6.32; Ru -1.46 6.37 -4.18; Ru 1.53 -4.20 -6.33; Ru -1.46 -4.20 -6.36; Ru 1.50 6.36 -4.23; Ru 1.53 4.25 -6.35; Si 6.33 -0.06 4.83; C -0.11 -0.03 7.97; Si -0.36 6.28 4.91; Si -3.36 5.45 4.85; Si -3.36 -5.49 4.84; Si 2.38 2.48 7.36; Si -5.60 -3.44 4.85; Si 0.88 -3.41 7.37; Si -3.60 0.79 7.34; C -1.11 -7.59 2.96; Si -0.91 7.85 2.31; C 5.37 3.33 5.41; C 3.12 5.46 5.47; C 3.11 -5.52 5.43; Si 0.59 -8.00 2.33; C 0.13 -6.34 5.46; Al 0.08 0.03 -8.42; Al -0.08 -8.43 -0.17; Si 1.84 -6.77 4.84; C 0.64 2.89 7.99; Al 0.02 8.52 -0.09; C 2.13 -2.15 7.99; C 2.90 0.81 8.01; C -2.37 2.06 7.96; C -0.84 -2.98 8.00; C -3.09 -0.90 7.98; Si 0.14 4.58 7.38; Si 3.86 -2.56 7.36; Si 4.61 0.37 7.37; Si -2.85 3.75 7.34; Si -2.10 -4.25 7.38; Ru 1.54 -8.41 -2.05; Ru -4.44 -4.18 -6.35; Si -4.34 -2.16 7.35; Ru -1.45 2.13 -8.43; Ru 1.55 -2.12 -8.42; Al -2.91 0.03 -8.34; Ru 4.51 -4.21 -6.33; Ru 7.49 2.15 -4.17; Ru 1.51 2.17 -8.44; Ru -1.44 -2.09 -8.47; Ru 4.52 4.25 -6.36; Ru -1.47 8.53 -2.07; Al -5.93 -2.08 -6.31; C -2.11 6.70 5.49; Al 0.04 -6.30 -6.32; Al 6.00 2.13 -6.29; Al 0.02 6.36 -6.33; Al 2.99 0.03 -8.46; Si -1.12 -7.61 4.84; C 0.89 7.55 5.51; Al 0.03 -8.42 -4.21; Al -2.96 6.35 -6.29; Al 3.01 -6.31 -6.32; Al 0.00 4.27 -8.41; Al 0.02 -4.20 -8.47; Al 0.03 8.48 -4.22; Al 3.02 6.36 -6.34; C 3.64 3.74 7.96; C -1.61 5.00 7.99; C 5.12 -1.33 7.99; C 1.38 -5.11 8.01; C -5.34 1.21 7.96; C -3.84 -3.84 8.00; Si 5.36 3.32 7.32; Si 3.12 5.45 7.35; Si 3.11 -5.54 7.35; Si 0.13 -6.36 7.36; Ru 4.49 2.14 -8.40; Ru 4.50 -2.11 -8.42; Ru -4.44 2.11 -8.49; Ru -4.46 -2.04 -8.50; Si -6.59 -0.05 7.33; Si -0.12 -0.02 9.87; Al -2.95 4.24 -8.42; Al -2.93 -4.19 -8.47; Al 3.04 -4.21 -8.44; Al 3.04 4.25 -8.49; C 1.40 5.86 7.99; C 5.86 1.64 7.97; C -1.60 -5.95 7.99; C -4.60 4.17 7.96; C -6.08 -1.74 7.94; Si -2.10 6.70 7.37; C 1.16 -9.73 2.81; Al 5.93 0.02 -8.34; Al -6.01 0.04 -8.37; Si 2.12 -2.14 9.88; C 2.35 -8.47 5.42; Si 0.63 2.87 9.90; Si -2.38 2.06 9.86; Si -0.83 -2.96 9.88; Si 2.89 0.78 9.93; Si -3.09 -0.89 9.90; Ru 1.42 -10.43 0.32; Ru -1.46 0.10 -10.48; Si 0.89 7.55 7.37; C -1.86 0.39 10.45; Ru 1.50 -8.41 -6.32; Al 0.13 -2.02 -10.45; C 1.16 1.18 10.51; Ru 1.51 -6.28 -8.46; Ru -1.46 8.47 -6.30; Ru -1.44 -6.30 -8.49; C 0.40 -1.68 10.53; Ru -1.47 6.38 -8.44; Ru 1.54 6.35 -8.47; Ru 1.47 0.06 -10.60; Al 0.01 2.18 -10.50; Si 1.14 -9.76 4.78; Al 3.06 -2.08 -10.41; C 3.40 -0.93 10.48; Al 2.97 2.11 -10.44; C -1.11 3.27 10.51; Al -2.87 -2.09 -10.51; Al -2.96 2.12 -10.51; C -2.57 -2.63 10.51; Si 3.63 3.76 9.86; C -1.37 9.66 5.44; Si -1.57 4.98 9.90; Si 5.14 -1.32 9.91; Si 1.40 -5.17 9.92; Si -3.85 -3.84 9.89; Si -5.34 1.17 9.87; C -0.85 7.97 7.97; Ru -4.40 -0.09 -10.41; C 0.63 -8.06 7.95; C 1.89 4.16 10.44; Ru -1.40 4.26 -10.54; Ru 4.47 0.00 -10.55; Ru 7.49 2.11 -8.42; C -0.37 -4.67 10.53; C -4.82 -0.50 10.46; C 2.59 -3.84 10.57; C -4.14 2.48 10.50; Ru 1.58 4.27 -10.62; Si 1.38 5.86 9.88; Ru 1.49 -4.19 -10.68; C 4.17 2.08 10.61; Si 5.89 1.62 9.87; Si -4.58 4.16 9.85; Ru -1.39 -4.15 -10.80; Si -1.61 -5.97 9.88; Si -6.06 -1.72 9.83; Al 0.07 8.46 -8.42; Al 0.05 -8.42 -8.49; C -0.34 6.27 10.43; Ru -4.46 -4.12 -10.56; Al 5.96 2.14 -10.40; Si -1.36 9.65 7.34; Al 0.04 6.40 -10.49; Al 0.01 -6.40 -10.50; C -3.32 5.37 10.56; Ru 4.56 4.14 -10.66; C -5.57 -3.41 10.48; Al -6.03 -2.19 -10.56; Ru 4.52 -4.25 -10.69; C -3.33 -5.53 10.55; Al -2.98 6.31 -10.42; Al 2.96 -6.30 -10.48; Al 3.06 6.38 -10.47; C 1.89 -6.89 10.49; Si -0.84 7.97 9.87; Si 0.63 -8.11 9.85; C -1.09 -7.63 10.50; Ru -1.63 8.47 -10.43; C -2.56 8.37 10.45; Ru 1.66 -8.45 -10.60; C 1.16 -9.77 10.47"}, "notes_on_the_results": {"doubts": ["In r²SCAN, at the interface, the cell without the guest is magnetic, which may be an artefact."]}, "run_times": ["relaxations with the learned potential PET-MAD, which propose the guest's sites, 3 runs (128 to 316 atoms): 74 to 854 s each on 16 vCPUs (AMD EPYC).", "r²SCAN relaxation, 2 runs (128 atoms): 93 to 114 s each on 8 vCPUs (AMD EPYC).", "r²SCAN single point, with a search for lower electronic states, in the DFT code (128 atoms): 162 s on 16 vCPUs (AMD EPYC).", "r²SCAN single point, with a search for lower electronic states, in the DFT code, 4 runs (128 to 316 atoms): 31 to 324 s each on one H200.", "PBEsol stresses of the perfect crystal, for its lattice, in the DFT code (2 atoms): 5 s on 16 vCPUs (AMD EPYC).", "PBEsol single point, with a search for lower electronic states, in the DFT code (128 atoms): 141 s on 16 vCPUs (Intel Xeon).", "PBEsol single point, with a search for lower electronic states, in the DFT code, 4 runs (128 to 316 atoms): 22 to 51 s each on one H100.", "RPBE stresses of the perfect crystal, for its lattice, in the DFT code (2 atoms): 5 s on 16 vCPUs (AMD EPYC).", "RPBE single point, with a search for lower electronic states, in the DFT code (128 atoms): 226 s on 16 vCPUs (Intel Xeon).", "RPBE single point, with a search for lower electronic states, in the DFT code, 4 runs (128 to 316 atoms): 21 to 51 s each on one H100.", "r²SCAN relaxation, 3 runs (316 atoms): 16 to 52 s each on one H200.", "r²SCAN relaxation, 8 runs (316 atoms): 225 to 530 s each on 16 vCPUs (AMD EPYC, AMD EPYC 9755, Intel Xeon).", "r²SCAN single point, with a search for lower electronic states, in the DFT code, 11 runs (316 atoms): 79 to 120 s each on one H100.", "PBEsol single point, with a search for lower electronic states, in the DFT code, 2 runs (316 atoms): 38 to 41 s each on one H200.", "RPBE single point, with a search for lower electronic states, in the DFT code, 2 runs (316 atoms): 34 to 41 s each on one H200.", "r²SCAN relaxation, 6 runs (316 atoms): 43 to 68 s each on one H100."]}